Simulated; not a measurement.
{"formula": "SrSnO3", "space_group": "Pnma", "property": "point defect", "of": {"defect": "interstitial O"}, "method": {"name": "r²SCAN supercell at one k-point, searched from several starting structures in PBEsol, corrected for its size, and set against HSE06's band edges", "program": "VASP 6.6.1, with our DFT code for the band edges and the permittivity, and pydefect 0.10.1 for the correction", "known_error": "This sort of defect wasn't checked systematically, but donors' levels deeper than 0.1 eV were 0.4 eV from measured ones on average, and anion vacancies' 0.6 eV; formation energies were 0.5 eV off for Schottky and Frenkel pairs, nearly all in halides, and a like calculation of neutral oxygen vacancies was 0.8 eV off."}, "notes": ["Charges from +2 to −2 were calculated, in a supercell of 80 atoms whose images lie 11.4 Å apart. There, at one mean-value k-point, away from Γ, VASP relaxed 16 defect structures with PBEsol, and then, with r²SCAN, the best at each charge that the defect held. A relaxation stops, often at its first step in the second functional, once it is predicted to gain under 4 meV more in the first or 8 meV in the second, and that gain is counted. One that runs out of steps may have up to 50 meV left. The size correction (after Kumagai and Oba) uses a static permittivity of 14.5 to 17.0 by axis.", "O₂ is taken as no richer than at 1000 K and 1 bar, and all else is at 0 K.", "Each charge's spin was chosen in PBEsol, at a k-point that splits degenerate levels, so a higher one may be the true one. Only its likeliest places were calculated, so a lower one may have been missed. Only the nearest neighbours are listed, so longer bonds may be left out. HSE06 often makes so wide a gap too narrow, by a few tenths of an eV or, in the widest, by over 2 eV, so levels may lie further from one edge or both than is given, and one just inside the true gap may be missed. The edges' error also passes into the formation energies of charged states, and of those with a shallow or localised carrier.", "The remaining notes are on the crystal's structure and ground state.", "The gap in r²SCAN is typically 20 to 30% too narrow, by our tests."], "caution": "Some of these results are doubtful; see the notes after them.", "structure": {"cell": {"a": 5.73, "b": 8.087, "c": 5.721}, "sites": [["Sr", "4c", 0.0268, 0.25, 0.4944], ["Sn", "4a", 0, 0, 0], ["O", "4c", 0.4865, 0.25, 0.5673], ["O", "8d", 0.2178, 0.5354, 0.7174]], "relaxed_in": "r²SCAN", "starting_structure": "a measured one from the Crystallography Open Database"}, "values": {"host_band_gap_eV": 3.53, "stable_charges": [1, 0, -2], "further_charges_may_be_stable": true, "transition_levels": [{"charges": "+1/0", "above_valence_band_eV": 0.98, "below_conduction_band_eV": 2.55}, {"charges": "0/-2", "above_valence_band_eV": 3.09, "below_conduction_band_eV": 0.45}], "formation_energy_with_fermi_level_at_valence_band_top_eV": {"+1": 2.04, "0": 3.02, "-1": 6.29, "-2": 9.2}, "formation_energy_with_fermi_level_in_mid_gap_eV": 3.02, "growth_for_these_energies": {"favours_the_defect": "most", "chemical_potentials_from_elements_at_0_K_eV": {"O": -1.1}, "in_equilibrium_with": ["O₂ gas at 1000 K and 1 bar"]}, "opposite_growth": {"chemical_potentials_from_elements_at_0_K_eV": {"O": -3.17}, "in_equilibrium_with": ["elemental Sn", "solid Sr₃Sn₂O₇ from the Materials Project"], "adds_to_formation_energy_eV": 2.07}, "unpaired_electrons": {"+1": 1, "0": 0, "-2": 0}, "capture_of_a_carrier": {"charge_before": 1, "captures": "electron", "zero_phonon_line_eV": 2.55, "relaxation_energy_eV": 1.04, "mean_phonon_energy_meV": 77, "huang_rhys_factor": 13.4, "classical_barrier_to_nonradiative_capture_eV": 0.55, "emission_peak_if_radiative_eV": 1.51, "emission_width_at_300_K_eV": 0.7}}, "ground_state": {"method": "r²SCAN", "program": "our DFT code", "energy_above_hull_meV_per_atom": 0, "magnetic_order": "none"}, "notes_on_the_results": {"notes": ["Aligned by the mean electrostatic potential, HSE06's valence-band top lies 0.82 eV below r²SCAN's, and its conduction-band bottom 0.07 eV above r²SCAN's, whose gap is 2.65 eV with the supercell's settings. These values leave out spin–orbit coupling, which hardly changes the ground state's gap. Unless it is said below, a deep level stays put while those edges move, so its depth changes by that edge's shift.", "The level (0/−2) takes more than one electron at once (negative U), and there the charge −1 lies 0.18 eV higher.", "At a charge of −2, it has 2 Sn at 2.10 to 2.13 Å, 2 Sr at 2.33 to 2.38 Å and 3 O at 2.39 to 2.51 Å, and one O atom has moved 0.9 Å away from it. At a charge of 0, it has 1 O at 1.49 Å, and one O atom has moved 0.7 Å away from it. At a charge of +1, with one unpaired electron and 62% of the atoms' spin on two O, it has 1 O at 1.36 Å, and one O atom has moved 0.7 Å away from it. At a charge of +2, it has 1 O at 1.45 Å.", "From its element at 0 K, whatever else that would form, it costs 1.10 eV less.", "At a charge of +1 the defect can capture an electron from the conduction-band bottom, which frees 2.55 eV. The atoms then move, by 3.0 amu^½ Å in mass-weighted distance, and give 1.04 eV to phonons, so the emission peaks at 1.51 eV. Of that relaxation, 0.36 eV is the correction for the cell's size, mostly for the ions' polarisation beyond it. The motion and its forces are only those within the cell. By the forces that set off that motion, the phonons' mean energy is 77 meV, and so the Huang–Rhys factor is 13. That makes the band 0.67 eV wide at half its height in the cold, and 0.70 eV at 300 K. The two states' parabolas cross 0.55 eV up, which is the classical barrier to capture without light. Any error in HSE06's gap passes into these energies. Stiff modes rule the phonons' mean energy, so the Huang–Rhys factor is a lower bound. In our tests in GaN, this method's emission peaks were 0.15 to 0.9 eV too low.", "At a charge of +2, but for the move of the valence-band top to HSE06's, holes are bound hardly more deeply than in the perfect crystal, if at all, and may lie on the host. So that charge isn't counted. Whether a charge more positive than +1 is stable isn't known, since that turns on an energy that this method can't give.", "These numbers aren't settled, and are only for information. With the Fermi level at the valence-band top, the formation energy came out at 1.90 eV at a charge of +2. Counted from the valence-band top, the runs put the level (+2/+1) at 0.14 eV."]}, "run_times": {"this_property": ["Our DFT code, r²SCAN single point (20 atoms, 36 k-points): 25 s on 4 vCPUs (Intel Xeon Platinum 8259CL).", "Our DFT code, HSE06 single point (20 atoms, 32 k-points): 49 s on 16 vCPUs (AMD EPYC).", "Our DFT code, r²SCAN single point with band energies (20 atoms, 64 k-points, bands at 4 k-points): 11 s on 16 vCPUs (AMD EPYC).", "Our DFT code, r²SCAN DFPT Γ-point phonons, permittivity and Born charges with their ground state (20 atoms, 72 k-points, further k-points of its own for the field's response): 73 s on 16 vCPUs (Intel Xeon).", "pydefect, finite-size charge corrections, 16 runs: 2 to 5 s each on 4 vCPUs, summing to 39 s.", "Its runs, timed or not, include those on the perfect crystal, and any on an element, but not those behind its hull of competing phases."]}}